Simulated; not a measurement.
{"formula": "LaIrPtAl2", "space_group": "P4/nmm", "property": "electric field gradients and quadrupole couplings", "method": {"name": "r²SCAN", "program": "dft", "known_error": "These runs use's own PAW data, which differ from the ground state's."}, "notes": ["The gradients are for atoms at rest. Vzz is the tensor's principal value of largest size. A coupling is the size of eQVzz/h, for the isotope's tabulated quadrupole moment Q (Stone, IAEA, INDC(NDS)-0833, 2021). A site's number counts its element's sites in the structure's order.", "Spin–orbit coupling is left out, which can move the gradients at and beside Ir and Pt. In our tests it moved some heavy elements' by next to nothing, and Bi's in Bi₂Se₃ by over half.", "At La, Pt, Al1 and Al2, a coarser mesh of k-points may change the gradient by up to a quarter, or by 0.04 × 10²¹ V/m² where it is small.", "We haven't compared a gradient at Pt with measurement, so the known error doesn't cover it."], "caution": "Some of these results are doubtful; see the notes after them.", "values": {"sites": {"La": {"Vzz_1e21_V_per_m2": 1.22, "asymmetry": 0.0, "isotope": "139La", "quadrupole_coupling_size_MHz": 6.05, "highest_NQR_line_MHz": 1.3}, "Ir": {"Vzz_1e21_V_per_m2": 27.7, "asymmetry": 0.0, "Vzz_axis": "along c", "isotope": "191Ir", "quadrupole_coupling_size_MHz": 547, "highest_NQR_line_MHz": 274}, "Pt": {"Vzz_1e21_V_per_m2": -5.54, "asymmetry": 0.0}, "Al1": {"Vzz_1e21_V_per_m2": 0.03}, "Al2": {"Vzz_1e21_V_per_m2": -0.66, "asymmetry": 0.0, "isotope": "27Al", "quadrupole_coupling_size_MHz": 2.34, "highest_NQR_line_MHz": 0.701}}}, "structure": {"origin_choice": 2, "cell": {"a": 4.34, "c": 10.171}, "sites": [["La", "2c", 0.25, 0.25, 0.2383], ["Ir", "2a", 0.75, 0.25, 0], ["Pt", "2c", 0.25, 0.25, 0.6318], ["Al", "2b", 0.75, 0.25, 0.5], ["Al", "2c", 0.25, 0.25, 0.8817]], "relaxed_in": "r²SCAN", "starting_structure": "a guess, made by putting other elements into another crystal's structure, and relaxing or resizing it with learned potentials"}, "ground_state": {"method": "r²SCAN", "program": "dft", "energy_above_hull_meV_per_atom": 0, "magnetic_order": "none"}, "notes_on_the_results": {"notes": ["By Löwdin's projections in the DFT code, Ir's d orbitals hold 8.16 electrons, and dxy + dx²−y² − (dxz + dyz)/2 − dz² is −0.19, with z along the axis of Vzz. These counts move charge from anions to cations, so they compare only between sites with like neighbours, and to about 0.03 electron. A positive imbalance makes Vzz more positive, but uneven p orbitals, which aren't counted, often outweigh it.", "The gradient at Pt is what is left of large parts that cancel.", "The gradient at Ir is less sure than the known error says.", "At Al1 the asymmetry comes out as 0.00, and 27Al's coupling and highest NQR line as 0.118 and 0.035 MHz. Only Vzz is given as a value, and it shows only that the gradient is near zero, since in a metal so small a one may be mostly the k-mesh's noise."]}, "run_times": {"this_property": ["r²SCAN single point with electric field gradients (10 atoms, 2,048 k-points): 68 s on 4 vCPUs (Intel Xeon).", "r²SCAN single point with electric field gradients on a coarser k-mesh as a check (10 atoms, 968 k-points): 49 s on 4 vCPUs (Intel Xeon).", "r²SCAN single point (10 atoms, 486 k-points): 22 s on 4 vCPUs (AMD EPYC).", "Together these used 9.3 vCPU-minutes."]}}